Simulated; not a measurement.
{"formula": "Hf2N2S", "space_group": "Immm", "property": "self-trapping of a carrier as a small polaron", "of": {"carrier": "electron"}, "method": {"name": "r²SCAN supercell at one k-point, searched from several distortions in PBEsol, with the carrier's self-interaction avoided by taking its energy from an orbital of the distorted, neutral cell and its forces from a run with a twentieth of it", "program": "VASP 6.6.1, with our DFT code for the permittivities", "known_error": "In 34 cases in oxides and halides, of which only three were free holes, it agreed with measurement on whether a carrier traps itself."}, "notes": ["A starting distortion around a single atom was calculated for Hf, and for no other element.", "The values leave out spin–orbit coupling.", "The remaining notes are on the crystal's structure and ground state.", "A real form can lie above another if it is made at high pressure or temperature. DFT can also misrank two forms, as r²SCAN puts rutile above anatase, and hcp Co above bcc.", "The gap in r²SCAN is typically 20 to 30% too narrow, by our tests."], "caution": "The crystal's structure or ground state is in some doubt; see the notes after the results.", "values": {"trapping_energy_eV": 0.0}, "structure": {"cell": {"a": 3.504, "b": 4.13, "c": 11.454}, "sites": [["Hf", "4i", 0, 0, 0.174], ["N", "4j", 0.5, 0, 0.2786], ["S", "2b", 0, 0.5, 0.5]], "relaxed_in": "r²SCAN", "starting_structure": "a calculated one from the Materials Project"}, "ground_state": {"method": "r²SCAN", "program": "our DFT code", "energy_above_hull_meV_per_atom": 44, "magnetic_order": "none"}, "notes_on_the_results": {"notes": ["The supercell has 60 atoms, and its images lie 10.7 Å apart. In that cell, at one mean-value k-point, away from Γ, VASP relaxed two starting distortions with PBEsol, in which none bound the electron, and then the likeliest of them with r²SCAN. In r²SCAN, at that k-point, the undistorted cell's lowest empty orbital is 98% on Hf, counting only what lies within spheres about the atoms, which would miss much of it if it is s-like.", "No self-trapped electron was found. From the likeliest starting structure it spread too far to count as localised in both functionals, even when the forces that it exerts on the atoms were artificially increased. So the trapping energy is given as 0. A large polaron, wider than the cell, isn't ruled out.", "The remaining notes are on the crystal's structure and ground state.", "The crystal lies 44 meV per atom above another structure of this formula, one built by analogy with a form of Zr₂N₂S, in space group P6_3/mmc."]}, "run_times": {"this_property": ["Our DFT code, r²SCAN single point (5 atoms, 144 k-points): 6 s on 4 vCPUs (AMD EPYC).", "Our DFT code, r²SCAN DFPT Γ-point phonons, permittivity and Born charges with their ground state (5 atoms, 200 k-points, further k-points of its own for the field's response): 25 s on 16 vCPUs (AMD EPYC).", "pydefect, finite-size charge corrections: 2 s on 4 vCPUs (AMD EPYC)."]}}